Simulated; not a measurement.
{"formula": "LiInTe2", "space_group": "I-42d", "property": "Raman spectrum", "method": {"name": "harmonic modes at Γ, from force constants by displacements in r²SCAN+rVV10, and Born charges and Raman tensors by perturbation theory in r²SCAN, with Placzek's formula for a powder's areas at 532 nm and 300 K, off resonance", "program": "The DFT code, with our own scripts for the modes, their symmetries and their areas", "known_error": "In our tests on 40 insulators, half of 110 measured Raman lines were met within 1.4%, and nine in ten within 7%; the line of largest area was the one that is measured strongest in 8 of 10 crystals (whose spectra we took from memory), and no efficiency was set against a measured one."}, "notes": ["Strongest means of largest area. Widths aren't calculated, and a narrow line may stand taller.", "Only a few kinds of bond are examined in naming a mode's motion, so it may also stretch others.", "Polar modes are given at their transverse frequencies, with only the Raman area that is scattered within about 15 cm⁻¹ of those. Their longitudinal and oblique waves scatter at other frequencies, and are left out of the lines, the total and the shares.", "The values leave out spin–orbit coupling.", "The remaining notes are on the crystal's structure and ground state.", "The gap in r²SCAN+rVV10 is typically 20 to 30% too narrow, by our tests.", "With spin–orbit coupling a gap in r²SCAN+rVV10 is usually too narrow, so it needn't be nearer the real one than the gap without."], "caution": "Some of these results are doubtful; see the notes after them.", "values": {"lines_allowed_by_symmetry": 13, "strongest_line_cm-1": 115, "strongest_line_percent_of_area": 47, "strongest_line_efficiency_1e-9_per_cm_per_sr": 3500, "total_efficiency_1e-9_per_cm_per_sr": 7500, "lines": [{"frequency_cm-1": 43, "symmetry": "E", "area_percent_of_strongest": null, "kinetic_energy_and_motion": "Te 75%, In 21%"}, {"frequency_cm-1": 60, "symmetry": "B2", "area_percent_of_strongest": 37, "kinetic_energy_and_motion": "Te 71%, In 25%"}, {"frequency_cm-1": 61, "symmetry": "E", "area_percent_of_strongest": 52, "kinetic_energy_and_motion": "Te 64%, In 34%"}, {"frequency_cm-1": 69, "symmetry": "B1", "area_percent_of_strongest": 4, "kinetic_energy_and_motion": "Te 59%, In 38%"}, {"frequency_cm-1": 115, "symmetry": "A1", "area_percent_of_strongest": 100, "kinetic_energy_and_motion": "Te 100%"}, {"frequency_cm-1": 163, "symmetry": "B2", "area_percent_of_strongest": 5, "kinetic_energy_and_motion": "Te 56%, In 44%; stretches In–Te"}, {"frequency_cm-1": 166, "symmetry": "E", "area_percent_of_strongest": 3, "kinetic_energy_and_motion": "In 55%, Te 44%; stretches In–Te"}, {"frequency_cm-1": 166, "symmetry": "B1", "area_percent_of_strongest": 1, "kinetic_energy_and_motion": "In 62%, Te 38%; stretches In–Te"}, {"frequency_cm-1": 169, "symmetry": "E", "area_percent_of_strongest": 1, "kinetic_energy_and_motion": "In 58%, Te 41%; stretches In–Te"}, {"frequency_cm-1": 311, "symmetry": "E", "area_percent_of_strongest": "<1", "kinetic_energy_and_motion": "Li 97%; stretches Li–Te"}, {"frequency_cm-1": 316, "symmetry": "E", "area_percent_of_strongest": 7, "kinetic_energy_and_motion": "Li 96%; stretches Li–Te"}, {"frequency_cm-1": 320, "symmetry": "B2", "area_percent_of_strongest": 2, "kinetic_energy_and_motion": "Li 94%; stretches Li–Te"}, {"frequency_cm-1": 331, "symmetry": "B1", "area_percent_of_strongest": "<1", "kinetic_energy_and_motion": "Li 97%; stretches Li–Te"}], "optical_modes_by_where_symmetry_allows_them": {"Raman": "A1 + 3B1", "Raman and infrared": "3B2 + 6E", "neither Raman nor infrared": "2A2"}, "mean_electronic_permittivity": 6.43}, "structure": {"cell": {"a": 6.441, "c": 12.598}, "sites": [["Li", "4a", 0, 0, 0], ["In", "4b", 0, 0, 0.5], ["Te", "8d", 0.2422, 0.25, 0.125]], "relaxed_in": "r²SCAN+rVV10", "starting_structure": "a calculated one from the Materials Project"}, "ground_state": {"method": "r²SCAN+rVV10", "program": "dft", "energy_above_hull_meV_per_atom": 0, "magnetic_order": "none"}, "notes_on_the_results": {"notes": ["Its lines under 50 cm⁻¹ aren't counted among the strongest, in the shares or in the efficiencies. They lie close to the laser's own line, and their areas go nearly as the inverse square of an unsure frequency. As calculated, and in percent of the strongest line above 50 cm⁻¹, the area is 19 at 43 cm⁻¹.", "In the vibration at 115 cm⁻¹, with the largest move of an atom taken as 0.1 Å, the first-order changes of length include +0.06 Å for Li–Te (2.74 Å long) and −0.06 Å for In–Te (2.80 Å long).", "With a least direct gap of only 1.93 eV in r²SCAN+rVV10, the Raman strengths are rough, and in our test a gap of 1.2 eV gave ZnO the wrong strongest line. They grow fast as a gap narrows, so any error in the gap shows in them, and a laser of 2.33 eV that is near the real gap, or above it, gives other strengths, by resonance.", "A separate calculation of its harmonic spectrum, by frozen waves, found no imaginary mode at its own wavevectors."]}, "run_times": {"this_property": ["r²SCAN+rVV10 finite-difference Γ-point phonons with their ground state (8 atoms, 75 k-points): 4.3 min on 4 vCPUs (Intel Xeon Platinum 8124M).", "r²SCAN DFPT permittivity and Born charges with their ground state (8 atoms, 75 k-points, further k-points of its own for the field's response): 1.9 min on 4 vCPUs (AMD EPYC 7R13).", "r²SCAN DFPT Raman tensors and χ⁽²⁾ with their ground state (8 atoms, 4×4×4 k-mesh, 7×7×7 k-mesh for the density and further k-points of its own for the field's response): 67 s on 16 vCPUs (AMD EPYC).", "Together these used 43 vCPU-minutes."]}}